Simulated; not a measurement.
{"formula": "Ca2PtCu3Ga4", "space_group": "P-4m2", "property": "optical response and colour of a metal", "method": {"name": "r²SCAN", "program": "dft", "known_error": "In our tests on 21 metals, its reflectance near 633 nm missed the measured one by 4 percentage points in the median, but by 19 to 28 in copper, TiN and AuAl₂, and in an earlier test by 38 in VN."}, "notes": ["The spectrum is that of independent particles, without local fields or spin–orbit coupling. The free electrons' damping isn't calculated, but taken as 0.1 eV. The transitions between bands are smeared by 0.1 eV, and their lifetimes, which would smooth peaks and dips, are left out.", "A reflectance is a flat surface's at normal incidence, and the colour is that of its mirror reflection in daylight. They and ε are means over polarisations. The film is free-standing and has that mean ε, and the sunlight is AM1.5G. The sphere is far smaller than the wavelength, and a value for a range is a mean over photon energy.", "r²SCAN puts the filled d bands of Cu too high, so any transitions from them begin too low, in a true metal by some tenths of an eV.", "The lowest plasmon is taken as the first energy at which ε₁ rises through zero with an ε₂ under 2, or under 5 if that zero is sharp. The strongest peak of energy loss can lie far higher. Over 8 eV ε₁ often grazes zero, so the plasmon can be many eV wide, and another zero could have counted. Its energy hasn't been tested against measurement."], "structure": {"cell": {"a": 4.104, "c": 10.473}, "sites": [["Ca", "2g", 0, 0.5, 0.2538], ["Pt", "1a", 0, 0, 0], ["Cu", "1b", 0.5, 0.5, 0], ["Cu", "2g", 0, 0.5, 0.6338], ["Ga", "1c", 0.5, 0.5, 0.5], ["Ga", "1d", 0, 0, 0.5], ["Ga", "2g", 0, 0.5, 0.8658]], "relaxed_in": "r²SCAN", "starting_structure": "a calculated one from the Alexandria database"}, "values": {"unscreened_plasma_energy_of_free_electrons_eV": 5.58, "least_unscreened_plasma_energy_over_polarisations_eV": 3.47, "polarisation_of_plasmon_and_onset": "across c", "lowest_plasmon_eV": 13.24, "interband_onset_eV": null, "reflectance_percent": {"450 nm": 65, "550 nm": 73, "633 nm": 75, "650 nm": 74}, "permittivity_at_633_nm": {"ε1": -16, "ε2": 14}, "interband_ε2": {"0.5 eV": 75, "0.75 eV": 74, "1 eV": 37, "1.25 eV": 26, "1.5 eV": 20, "2 eV": 13, "3 eV": 4.7, "5 eV": 6.6}, "plasmonic_quality_−ε1/ε2_at_633_nm": 1.2, "colour_CIELAB": {"L*": 88, "a*": -1, "b*": 7, "C*": 7}, "sunlight_absorbed_by_an_opaque_piece_percent": 26, "daylight_through_a_10_nm_film_percent": 33, "width_of_hyperbolic_range_eV": 0.0, "absorption_of_a_small_sphere_in_water_um2_per_um3": {"400 to 700 nm": 28, "700 to 1350 nm": 3.5}, "mean_interband_ε2_from_800_to_2500_nm": 46}, "ground_state": {"method": "r²SCAN", "program": "dft", "energy_above_hull_meV_per_atom": 37, "magnetic_order": "none"}, "notes_on_the_results": {"notes": ["The free electrons' plasma energy is 5.58 eV (6.4 across c and 3.5 along c). The plasmon is given for light polarised across c, where the crystal conducts best. With the transitions between bands, the lowest plasmon lies at 13.24 eV, where that polarisation's ε₁ rises through zero and ε₂, with the free electrons' part, is 0.83.", "Up to 8 eV, the mean ε₂ of the transitions between bands has a local peak of 7.3 at 4.4 eV. For light polarised across c, the ε₂ of the transitions between bands is already over 1 at 0.3 eV, the lowest energy that is looked at, so no onset is given. A clear window, in which it stays under 1 just above the plasmon, is looked for only where the plasmon lies under 5 eV.", "Between 0.5 and 5 eV, a small sphere of it in water absorbs with its most prominent peak at 3.08 eV, where its cross-section for each volume is 67 μm² per μm³ and ε is −1.9 + 3.5i for the polarisation that absorbs most. The sphere's plasmon needs ε₁ near −3.5 and a small ε₂.", "From 3.27 eV to 4.60 eV, ε₁ is negative for one polarisation and positive for another, and that is the widest of several such stretches. But to count as hyperbolic it has to be larger in size than ε₂ in both, and no such range is 0.05 eV wide. Within that stretch it comes nearest at 3.51 eV, where ε is −2.3 + 5.2i across c and 2.0 + 4.4i along c."]}, "run_times": {"this_property": ["r²SCAN single point with independent-particle optics (10 atoms, 384 k-points, 192-point k-mesh for the optics, 146 bands, k·p interpolation between the k-points): 1.8 min on 4 vCPUs (AMD EPYC)."]}}